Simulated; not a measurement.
{"formula": "Er2Mn12P7", "space_group": "P-6", "property": "Bader charges", "method": {"name": "r²SCAN, with Bader's analysis of the density", "program": "our DFT code", "known_error": "In our tests on ten compounds of lanthanides with 4f in the core, our DFT code's charge on the lanthanide was 0.03 to 0.08 e higher than VASP's, and no other element's differed by more."}, "notes": ["Sites are numbered by element in the order of the structure's list, and are given only where an element's atoms differ by 0.05 e or more.", "A Bader charge is not an oxidation state: in a salt it's usually smaller, and in an alloy it also counts how the atoms share the space.", "Our own script averages the atoms' charges, and gives any maximum of the density on a bond between two like atoms of a non-metal or metalloid to those atoms.", "Electrons between the atoms, as in an electride, count as an atom's unless the density has a maximum there.", "The remaining notes are on the crystal's structure and ground state.", "Er is calculated as trivalent, with its 4f electrons held in the core, so their moment and levels are left out. Its PAW file is pslibrary's, regenerated with an added f projector that was set by agreement with VASP.", "r²SCAN can give a metal moments that are too large, or that the real one lacks, and can choose the wrong order.", "r²SCAN's large moments on Mn made several metals' volumes over 5% too large in our tests."], "caution": "The crystal's structure or ground state is in some doubt; see the notes after the results.", "values": {"mean_charges_e": {"Er": 1.61, "Mn": 0.57, "P": -1.45}, "charges_of_unlike_sites_e": {"Mn1": 0.52, "Mn2": 0.51, "Mn3": 0.45, "Mn4": 0.83, "P1": -1.28, "P2": -1.47, "P3": -1.48}, "mean_basin_volumes_Å3": {"Er": 14.4, "Mn": 11.4, "P": 18.2}}, "structure": {"cell": {"a": 9.612, "c": 3.654}, "sites": [["Er", "1a", 0, 0, 0], ["Er", "1d", "1/3", "2/3", 0.5], ["Mn", "3j", 0.0989, 0.3821, 0], ["Mn", "3j", 0.3913, 0.2181, 0], ["Mn", "3k", 0.0516, 0.765, 0.5], ["Mn", "3k", 0.5349, 0.104, 0.5], ["P", "1e", "2/3", "1/3", 0], ["P", "3j", 0.0844, 0.6208, 0], ["P", "3k", 0.2471, 0.0444, 0.5]], "relaxed_in": "r²SCAN", "starting_structure": "a calculated one from the Materials Project"}, "ground_state": {"method": "r²SCAN", "program": "our DFT code", "energy_above_hull_meV_per_atom": 0, "magnetic_order_without_4f_moments": "antiferromagnetic"}, "notes_on_the_results": {"notes": ["The remaining notes are on the crystal's structure and ground state.", "A non-collinear magnetic order, of which none was calculated, is likely to be lower.", "In its magnetic order, a distortion strains the crystal by up to 0.3% and shifts atoms by up to 0.04 Å, which is averaged out in the structure that is given."]}, "run_times": {"this_property": ["Our DFT code, r²SCAN single point with Bader charges (42 atoms, 160 k-points, spin-polarised): 11 min on 16 vCPUs (AMD EPYC)."]}}